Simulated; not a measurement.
{"formula": "Mg2Ni12Si7", "space_group": "P-6", "property": "band gap", "method": {"name": "HSE06, without phonons or spin–orbit coupling", "program": "dft", "known_error": "In our tests HSE06 closed several narrow gaps, of up to 0.3 eV, and an optical one of 0.75 eV. A zero can also be false where the real crystal has a lower symmetry."}, "structure": {"cell": {"a": 9.138, "c": 3.504}, "sites": [["Mg", "1a", 0, 0, 0], ["Mg", "1d", "1/3", "2/3", 0.5], ["Ni", "3j", 0.107, 0.3928, 0], ["Ni", "3j", 0.3883, 0.2102, 0], ["Ni", "3k", 0.0456, 0.7672, 0.5], ["Ni", "3k", 0.5422, 0.1153, 0.5], ["Si", "1e", "2/3", "1/3", 0], ["Si", "3j", 0.0723, 0.6175, 0], ["Si", "3k", 0.2575, 0.0384, 0.5]], "relaxed_in": "r²SCAN", "starting_structure": "a calculated one from the Alexandria database"}, "values": {"band_gap_eV": 0.0}, "ground_state": {"method": "r²SCAN", "program": "dft", "energy_above_hull_meV_per_atom": 37, "band_gap_eV": 0.0, "magnetic_order": "none"}, "run_times": {"this_property": ["HSE06 single point with band energies (21 atoms, 72 k-points, bands at 8 k-points): 2.1 min on 16 vCPUs (AMD EPYC)."]}}